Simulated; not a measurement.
{"formula": "Ca2Au3Ga4Sb", "space_group": "P-4m2", "property": "optical response and colour of a metal", "method": {"name": "r²SCAN", "program": "dft", "known_error": "In our tests on 21 metals, its reflectance near 633 nm missed the measured one by 4 percentage points in the median, but by 19 to 28 in copper, TiN and AuAl₂, and in an earlier test by 38 in VN."}, "notes": ["The spectrum is that of independent particles, without local fields or spin–orbit coupling. The free electrons' damping isn't calculated, but taken as 0.1 eV. The transitions between bands are smeared by 0.1 eV, and their lifetimes, which would smooth peaks and dips, are left out.", "A reflectance is a flat surface's at normal incidence, and the colour is that of its mirror reflection in daylight. They and ε are means over polarisations. The film is free-standing and has that mean ε, and the sunlight is AM1.5G. The sphere is far smaller than the wavelength, and a value for a range is a mean over photon energy. The dip is the lowest clear local minimum from 390 to 750 nm, and its place is only rough.", "r²SCAN puts the filled d bands of Au too high, so any transitions from them begin too low, in a true metal by some tenths of an eV.", "The lowest plasmon is taken as the first energy at which ε₁ rises through zero with an ε₂ under 2, or under 5 if that zero is sharp. The strongest peak of energy loss can lie far higher. Over 8 eV ε₁ often grazes zero, so the plasmon can be many eV wide, and another zero could have counted. Its energy hasn't been tested against measurement."], "values": {"unscreened_plasma_energy_of_free_electrons_eV": 4.72, "least_unscreened_plasma_energy_over_polarisations_eV": 3.49, "polarisation_of_plasmon_and_onset": "across c", "lowest_plasmon_eV": 12.79, "interband_onset_eV": null, "reflectance_percent": {"450 nm": 58, "550 nm": 54, "633 nm": 60, "650 nm": 60}, "permittivity_at_633_nm": {"ε1": -6.4, "ε2": 19}, "dip_in_reflectance": {"wavelength_nm": 530, "reflectance_percent": 54}, "interband_ε2": {"0.5 eV": 74, "0.75 eV": 67, "1 eV": 37, "1.25 eV": 25, "1.5 eV": 19, "2 eV": 18, "3 eV": 14, "5 eV": 5.1}, "plasmonic_quality_−ε1/ε2_at_633_nm": 0.33, "colour_CIELAB": {"L*": 80, "a*": 4, "b*": 0, "C*": 4}, "sunlight_absorbed_by_an_opaque_piece_percent": 36, "daylight_through_a_10_nm_film_percent": 26, "width_of_hyperbolic_range_eV": 0.0, "absorption_of_a_small_sphere_in_water_um2_per_um3": {"400 to 700 nm": 16, "700 to 1350 nm": 5.4}, "mean_interband_ε2_from_800_to_2500_nm": 43}, "structure": {"cell": {"a": 4.34, "c": 11.248}, "sites": [["Ca", "2g", 0, 0.5, 0.2631], ["Au", "1a", 0, 0, 0], ["Au", "2g", 0, 0.5, 0.629], ["Ga", "1c", 0.5, 0.5, 0.5], ["Ga", "1d", 0, 0, 0.5], ["Ga", "2g", 0, 0.5, 0.8492], ["Sb", "1b", 0.5, 0.5, 0]], "relaxed_in": "r²SCAN", "starting_structure": "a calculated one from the Alexandria database"}, "ground_state": {"method": "r²SCAN", "program": "dft", "energy_above_hull_meV_per_atom": 80, "magnetic_order": "none"}, "notes_on_the_results": {"notes": ["The free electrons' plasma energy is 4.72 eV (5.2 across c and 3.5 along c). The plasmon is given for light polarised across c, where the crystal conducts best. With the transitions between bands, the lowest plasmon lies at 12.79 eV, where that polarisation's ε₁ rises through zero and ε₂, with the free electrons' part, is 0.85.", "For light polarised across c, the ε₂ of the transitions between bands is already over 1 at 0.3 eV, the lowest energy that is looked at, so no onset is given. A clear window, in which it stays under 1 just above the plasmon, is looked for only where the plasmon lies under 5 eV.", "At 633 nm, by axis, ε is −9.8 + 20i across c and 0.34 + 18i along c. Depending on the polarisation, it reflects 65% across c and 52% along c, a contrast of 13 points.", "The absorption of a small sphere of it in water has no strong, clear peak between 0.5 and 5 eV, but rises to 99 μm² per μm³ by 5 eV. The sphere's plasmon needs ε₁ near −3.5 and a small ε₂.", "From 1.86 eV to 2.32 eV, ε₁ is negative for one polarisation and positive for another. But to count as hyperbolic it has to be larger in size than ε₂ in both, and no such range is 0.05 eV wide. Within that stretch it comes nearest at 2.16 eV, where ε is −6.8 + 14i across c and 1.5 + 19i along c."]}, "run_times": {"this_property": ["r²SCAN single point with independent-particle optics (10 atoms, 294 k-points, 147-point k-mesh for the optics, 145 bands, k·p interpolation between the k-points): 88 s on 4 vCPUs (AMD EPYC)."]}}